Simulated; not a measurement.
{"formula": "RbLi6NpO6", "space_group": "R-3m", "property": "magnetic ordering temperature, exchange couplings and magnons", "method": {"name": "r²SCAN+U (U = 1 eV on Np) fit to collinear orders' energies, with a classical Monte Carlo", "program": "The DFT code and UppASD 6.0.2", "known_error": "Our tests had too few crystals with such spins to give its error."}, "notes": ["These values belong to the calculated collinear order, which may well not be the real one, and another order would have others.", "The couplings are from the energies of collinear orders, with the relaxed crystal held. 6 runs were made, in cells of up to 28 atoms. The k-meshes have 32 to 36 points. The order's distortion, which is averaged out of the structure, is left out of these runs too. It lowers the calculated order, so the model can understate that order's stability and its ordering temperature.", "The Curie–Weiss temperature is much rougher than an ordering temperature, and can have the wrong sign where couplings compete.", "With the same couplings, quantum spins S would have mean-field and Curie–Weiss temperatures (S + 1)/S times as large as these classical ones.", "With a U the couplings and magnons may still be too strong. Classical spins order too low, which can hide that in the temperature.", "The remaining notes are on the crystal's structure and ground state.", "The ground state's moments on neptunium are the spins alone, without the orbital moments that spin–orbit coupling brings. The real moments on neptunium, and their order, may be quite different, or they may vanish.", "With spin–orbit coupling a gap in r²SCAN+U is usually too narrow, so it needn't be nearer the real one than the gap without.", "r²SCAN+U can choose the wrong magnetic order, or give one to a crystal that really has none."], "caution": "The crystal's structure or ground state is in some doubt; see the notes after the results.", "values": {"curie_temperature_K": null}, "structure": {"cell": {"a": 8.516, "c": 7.397}, "sites": [["Rb", "3a", 0, 0, 0], ["Li", "18g", 0.3477, 0, 0.5], ["Np", "3b", 0, 0, 0.5], ["O", "18h", 0.1259, 0.8741, 0.6509]], "relaxed_in": "r²SCAN+U (U = 1 eV on Np)", "starting_structure": "a guess, made by putting other elements into another crystal's structure, and relaxing or resizing it with learned potentials"}, "ground_state": {"method": "r²SCAN+U", "program": "dft", "energy_above_hull_meV_per_atom": 0, "magnetic_order": "ferromagnetic", "kind_of_order_is_decided_in_this_method": false}, "notes_on_the_results": {"notes": ["Because of the f moments of Np, none of the figures below is given as a value.", "They are fitted to E = −Σ J e·e over pairs of unit vectors, so a positive J favours parallel spins. There are 3 couplings, out to 7.4 Å, which take in those of longer bonds. They have as many terms as there are energies, so nothing tests the fit. The spins are Np 2.0 μB, by the orders' net moments. Spin–orbit coupling is left out, and the functional describes the f moments of Np badly, so what follows may be far from the truth.", "The chief couplings in meV, each with the first atom's number of such neighbours: Np–Np +0.01 (6 at 5.50 Å), +0.01 (6 at 6.96 Å), −0.01 (2 at 7.40 Å).", "All of one atom's couplings add up to: Np +0.10 meV.", "In the model this order is stable against every small turn, so no spiral, canting or other order lies lower.", "In a classical Monte Carlo (UppASD) it orders at 0.29 K, against 0.38 K in mean field. The Curie–Weiss temperature is +0.38 K for these classical spins.", "Magnons, by UppASD's linear spin-wave theory without anisotropy: their band is 0.19 meV wide, and the stiffness D of ħω = Dq² is 0.60 meV Å², the geometric mean of three principal values that run from 0.39 to 0.75. That is an exchange stiffness A of 0.00 pJ/m.", "The remaining notes are on the crystal's structure and ground state.", "The magnetic order is undecided, since the lowest states are too close to rank with confidence.", "The gap depends on the order: in r²SCAN+U and on the same k-points, another state, with opposed spins and no net moment, has a gap that is 0.11 eV wider.", "An order of the f orbitals strains the crystal by up to 0.4% and shifts atoms by up to 0.01 Å, which is averaged out in the structure that is given."]}, "run_times": {"this_property": ["r²SCAN+U single point, 4 runs (28 atoms, spin-polarised): from 9 s (36 k-points) to 35 s (32 k-points) on 16 vCPUs, summing to 1.7 min.", "r²SCAN+U single point, 2 runs (28 atoms, 32 k-points, spin-polarised): 56 to 85 s each on 4 vCPUs (Intel Xeon).", "UppASD, classical Heisenberg Monte Carlo temperature scan with the model's ground state and spin waves (1 spin and 7 couplings per cell, supercells of some thousands of spins): 19 s on 16 vCPUs (Intel Xeon).", "Together these used 42 vCPU-minutes."]}}